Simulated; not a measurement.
{"formula": "Cr2SiO4", "space_group": "Fddd", "property": "a first look at the mean thermal expansion and, from orthorhombic up, each axis's", "method": {"name": "quasi-harmonic phonons in a learned potential, starting from the crystal as relaxed in r²SCAN+U (U = 1 eV on Cr)", "program": "the learned potential PET-OMat", "settings": {"potential": "PET-OMat"}, "run_in": "PET-OMat", "by_quantity": ["Grüneisen parameter: PET-OMat, quasi-harmonic to first order, on a structure that the potential relaxed and DFT didn't, at 300 K", "heat capacity: PET-OMat, quasi-harmonic to first order, at constant pressure, on a structure that the potential relaxed and DFT didn't, at 300 K", "linear thermal expansion: PET-OMat, quasi-harmonic to first order, on a structure that the potential relaxed and DFT didn't, at 300 K; a mean over directions"], "in_general": "The potential, not DFT, relaxes the crystal, whose phonons are calculated with it pulled and pushed. Grüneisen's relation gives the expansion, at the volume of 0 K. A potential's phonons can change erratically with strain. Which axis expands most is often wrong. The potential gives the forces and stresses. Our own scripts relax the crystal and take its compliance and force constants by finite differences, phonopy interpolates those, and the scripts sum over the modes.", "caveats": ["This first-order formula was chosen here over the full quasi-harmonic one because it matched measured expansions better, and this crystal may have been among those compared."]}, "caution": "Some of these results are doubtful; see the notes after them.", "structure": {"origin_choice": 2, "cell": {"a": 5.686, "b": 9.687, "c": 11.179}, "sites": [["Cr", "16f", 0.125, 0.4827, 0.125], ["Si", "8a", 0.125, 0.125, 0.125], ["O", "32h", 0.0434, 0.2706, 0.4509]], "relaxed_in": "r²SCAN+U (U = 1 eV on Cr)", "starting_structure": "a measured one from the Crystallography Open Database"}, "values": {"mean_linear_thermal_expansion_at_300_K_by_a_learned_potential_in_10⁻⁶/K": 11.0, "mean_linear_thermal_expansion_from_300_to_1000_K_by_a_learned_potential_in_10⁻⁶/K": null, "mean_Grüneisen_parameter_at_300_K_by_a_learned_potential": 0.87, "thermal_pressure_coefficient_at_300_K_by_a_learned_potential_in_MPa/K": 2.21, "Reuss_bulk_modulus_at_300_K_by_a_learned_potential_in_GPa": null, "heat_capacity_at_constant_pressure_at_300_K_by_a_learned_potential_in_J/(K·mol_of_atoms)": 18.3, "thermal_expansion_along_a_at_300_K_by_a_learned_potential_in_10⁻⁶/K": 3.7, "thermal_expansion_along_b_at_300_K_by_a_learned_potential_in_10⁻⁶/K": 27.7, "thermal_expansion_along_c_at_300_K_by_a_learned_potential_in_10⁻⁶/K": 1.6}, "notes_on_the_results": {"notes": ["Thermal expansion, quasi-harmonic to first order, in the learned potential PET-OMat, which learned PBE. The potential itself relaxed the crystal, to 11.78 Å³ per atom, and every value here is for that structure, which DFT didn't relax. The phonons are on a dense mesh, with the crystal pulled and pushed a little. The axes are those of its cell in Fddd, with a = 5.74, b = 10.06 and c = 11.42 Å. The values along them are very unsure: the length of our pulls alone can part two equivalent directions by 10 × 10⁻⁶/K, as it did when hcp Zr was treated as orthorhombic. It leaves out electrons, spins, defects, melting and other changes of phase, and any anharmonicity beyond the modes' shift with strain. PET-OMat learned the oxides and fluorides of Cr with a Hubbard U. PET-OMat takes no spins as input, and learned mostly from parallel ones.", "At 300 K the mean linear coefficient is 11.0 × 10⁻⁶/K: 3.7 along a, 27.7 along b and 1.6 along c. The mean coefficient is 7.7 at 100 K, 10.0 at 200 K, 11.5 at 400 K and 11.9 at 500 K. By 700 K its length along an axis has changed by over 1.7%, beyond which this first-order theory isn't trusted. At face value, and if the crystal stays solid, it gives an average of 12.0 from 300 to 1000 K, which isn't counted as a result. The modes and the stiffness are kept as at 0 K, so a real crystal's coefficient usually rises further when hot.", "At 300 K the coefficient is the mean Grüneisen parameter, 0.87, times the heat capacity, 2.54 J/(K cm³), over three times the bulk modulus, 67.2 GPa by Reuss's bound, all at the volume that zero-point motion gives at 0 K. The first two multiply to the thermal pressure coefficient, by which the pressure rises at fixed volume: 2.21 MPa/K.", "The lowest third of the modes, at 146 cm⁻¹ on average and with 59% of their kinetic energy on Cr, have a Grüneisen parameter of 1.61, and add 8.9 × 10⁻⁶/K to the mean coefficient. For the middle third (334 cm⁻¹, 67% on O) those are 0.33 and 1.6, and for the highest (721 cm⁻¹, 71% on O) 0.21 and 0.5.", "If the cell were held, the thermal pressure would grow by 2.66 along a, 2.24 along b and 1.84 along c, in MPa/K. The compliances that turn that into strain, at the volume of 0 K, are S₁₁ = 5.46, S₂₂ = 17.1, S₃₃ = 3.30, S₁₂ = −3.71, S₁₃ = −1.38 and S₂₃ = −0.38 per TPa.", "Zero-point motion changes the static crystal's volume by +0.64%, and warming to 300 K by a further +0.71%. The bulk modulus, 69.9 GPa in the static crystal, changes far more steeply with that than a crystal's usually does. So the 58.7 GPa that it comes to when warm isn't counted as a result, and the coefficients, which are divided by it, are less sure. The heat capacity at 300 K is 18.2 J/(K·mol of atoms) at constant volume, and 18.3 at constant pressure."], "on_the_method": {"caveats": ["The phonons are on a dense mesh, with the crystal pulled and pushed a little. The axes are those of its cell in Fddd, with a = 5.74, b = 10.06 and c = 11.42 Å. The values along them are very unsure: the length of our pulls alone can part two equivalent directions by 10 × 10⁻⁶/K, as it did when hcp Zr was treated as orthorhombic. It leaves out electrons, spins, defects, melting and other changes of phase, and any anharmonicity beyond the modes' shift with strain."]}}, "run_times": {"this_calculation": ["The learned potential PET-OMat, relaxation (14 atoms): 10 s on 4 vCPUs (AMD EPYC).", "The learned potential PET-OMat, relaxation, and quasi-harmonic phonons in supercells (14-atom unit cell): 2.3 min on 4 vCPUs (AMD EPYC).", "Together these used 10 vCPU-minutes."]}}